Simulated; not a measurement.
{"formula": "MgZnO2", "space_group": "Pmc2_1", "property": "point defect", "of": {"defect": "Zn vacancy"}, "method": {"name": "HSE06 supercell at one k-point, with the atoms relaxed from where r²SCAN left them after a search in PBEsol, and corrected for its size, with r²SCAN's changes of energy in a larger supercell of 160 atoms", "program": "VASP 6.6.1, with our DFT code for the band gap and the permittivities, and pydefect 0.10.1 for the correction", "known_error": "This sort of defect wasn't checked systematically, but donors' levels deeper than 0.1 eV were 0.3 eV from measured ones on average, and anion vacancies' 0.5 eV; it binds localised holes less deeply than our study in r²SCAN, by up to 2 eV in the widest gaps; those tests had no larger supercell and no relaxation in the hybrid."}, "notes": ["Charges from +2 to −2 were calculated, in a supercell of 64 atoms whose images lie 10.0 Å apart. There, at one mean-value k-point, away from Γ, VASP relaxed 38 defect structures with PBEsol, and then, with r²SCAN, the best at each charge that the defect held. A relaxation stops, often at its first step in the second functional, once it is predicted to gain under 4 meV more in the first or 8 meV in the second, and that gain is counted. One that runs out of steps may have up to 50 meV left. The size correction (after Kumagai and Oba) uses a static permittivity of 6.5 to 7.7 by axis.", "The remaining notes are on the crystal's structure and ground state.", "The gap in r²SCAN is typically 20 to 30% too narrow, by our tests."], "caution": "Some of these results are doubtful; see the notes after them.", "structure": {"cell": {"a": 3.265, "b": 5.614, "c": 5.153}, "sites": [["Mg", "2a", 0, 0.1706, 0], ["Zn", "2b", 0.5, 0.3329, 0.5002], ["O", "2a", 0, 0.1638, 0.6163], ["O", "2b", 0.5, 0.3324, 0.1146]], "relaxed_in": "r²SCAN", "starting_structure": "an ordered model of a disordered alloy, made by putting other elements into a structure from the Materials Project or the Crystallography Open Database and relaxing it with the learned potential PET-OMat"}, "values": {"stable_charges": null, "transition_levels": null}, "ground_state": {"method": "r²SCAN", "program": "our DFT code", "energy_above_hull_meV_per_atom": 51, "magnetic_order": "none"}, "notes_on_the_results": {"notes": ["VASP then relaxed the perfect cell and six of the defect's structures in HSE06, on the same lattice. The perfect cell's atoms moved by up to 0.01 Å, which gained 0.00 eV, and the defect's structures were given the same moves beforehand. The valence-band top is the perfect cell's highest level, moved by r²SCAN's step from its k-point to the true top, and the gap of 3.9 eV is HSE06's by our DFT code.", "With r²SCAN, VASP also relaxed the states that are stable or nearly so in a larger supercell, of 160 atoms whose images lie 13.1 Å apart, and corrected them likewise. That changed their energies by +0.09 eV at −1 and −0.01 eV at −2. HSE06 wasn't run in that cell, and its energies at those charges are given the same changes.", "Its levels in HSE06 aren't settled, since not every run finished soundly.", "Counting from the valence-band top, the study from r²SCAN's energies, in the same gap, has (0/−1) not settled; (−1/−2) at 2.33 eV. That study's energy at a charge of −1 isn't plain r²SCAN's, whose self-interaction tends to spread a carrier. The trapped hole's energy is taken from its orbital, as calculated in the same structure without that carrier.", "These further numbers aren't settled. By HSE06's own states, at +2, +1, −1 and −2, (+2/+1) lies 0.34 eV above the valence-band top, (+1/−1) lies 1.07 eV above the valence-band top and (−1/−2) lies 1.76 eV above the valence-band top.", "Another form of this crystal is 1 meV per atom lower, so this one may be unstable to a distortion that this supercell can't hold."]}, "run_times": {"this_property": ["Our DFT code, r²SCAN single point (8 atoms, 90 k-points): 12 s on 4 vCPUs (Intel Xeon).", "Our DFT code, HSE06 single point with band energies (8 atoms, 108 k-points, bands at 4 k-points): 38 s on 16 vCPUs (AMD EPYC).", "Our DFT code, r²SCAN single point with band energies (8 atoms, 250 k-points, bands at 4 k-points): 14 s on 4 vCPUs (Intel Xeon).", "Our DFT code, r²SCAN DFPT Γ-point phonons, permittivity and Born charges with their ground state (8 atoms, 160 k-points, further k-points of its own for the field's response): 16 s on 16 vCPUs (AMD EPYC).", "pydefect, finite-size charge corrections, 47 runs: 2 to 4 s each on 4 vCPUs, summing to 1.7 min.", "Its runs, timed or not, include those on the perfect crystal, and the semilocal search for the defect's structures."]}}